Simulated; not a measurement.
{"formula": "Sr2Pd2Sb3", "space_group": "Cmcm", "property": "optical response and colour of a metal", "method": {"name": "r²SCAN+rVV10", "program": "dft", "known_error": "In our tests on 21 metals, its reflectance near 633 nm missed the measured one by 4 percentage points in the median, but by 19 to 28 in copper, TiN and AuAl₂, and in an earlier test by 38 in VN."}, "notes": ["The spectrum is that of independent particles, without local fields or spin–orbit coupling. The free electrons' damping isn't calculated, but taken as 0.1 eV. The transitions between bands are smeared by 0.1 eV, and their lifetimes, which would smooth peaks and dips, are left out.", "A reflectance is a flat surface's at normal incidence, and the colour is that of its mirror reflection in daylight. They and ε are means over polarisations. The film is free-standing and has that mean ε, and the sunlight is AM1.5G. The sphere is far smaller than the wavelength, and a value for a range is a mean over photon energy.", "The lowest plasmon is taken as the first energy at which ε₁ rises through zero with an ε₂ under 2, or under 5 if that zero is sharp. The strongest peak of energy loss can lie far higher. Over 8 eV ε₁ often grazes zero, so the plasmon can be many eV wide, and another zero could have counted. Its energy hasn't been tested against measurement."], "values": {"unscreened_plasma_energy_of_free_electrons_eV": 2.77, "least_unscreened_plasma_energy_over_polarisations_eV": 1.79, "polarisation_of_plasmon_and_onset": "along a", "lowest_plasmon_eV": 12.78, "interband_onset_eV": null, "reflectance_percent": {"450 nm": 38, "550 nm": 46, "633 nm": 48, "650 nm": 48}, "permittivity_at_633_nm": {"ε1": -2.8, "ε2": 14}, "interband_ε2": {"0.5 eV": 29, "0.75 eV": 26, "1 eV": 25, "1.25 eV": 24, "1.5 eV": 24, "2 eV": 13, "3 eV": 8.6, "5 eV": 6.7}, "plasmonic_quality_−ε1/ε2_at_633_nm": 0.2, "colour_CIELAB": {"L*": 74, "a*": -1, "b*": 8, "C*": 8}, "sunlight_absorbed_by_an_opaque_piece_percent": 49, "daylight_through_a_10_nm_film_percent": 39, "width_of_hyperbolic_range_eV": 0.0, "absorption_of_a_small_sphere_in_water_um2_per_um3": {"400 to 700 nm": 19, "700 to 1350 nm": 8.1}, "mean_interband_ε2_from_800_to_2500_nm": 25}, "structure": {"cell": {"a": 4.754, "b": 20.698, "c": 7.269}, "sites": [["Sr", "4c", 0, 0.0436, 0.25], ["Sr", "4c", 0, 0.8393, 0.25], ["Pd", "8f", 0, 0.2969, 0.5519], ["Sb", "4c", 0, 0.2204, 0.25], ["Sb", "8f", 0, 0.4242, 0.0461]], "relaxed_in": "r²SCAN+rVV10", "starting_structure": "a calculated one from the Alexandria database"}, "ground_state": {"method": "r²SCAN+rVV10", "program": "dft", "energy_above_hull_meV_per_atom": 73, "magnetic_order": "none"}, "notes_on_the_results": {"notes": ["The free electrons' plasma energy is 2.77 eV (3.4 along a, 1.8 along b and 2.9 along c). The plasmon is given for light polarised along a, where the crystal conducts best. That polarisation's ε₁ first rises through zero at 1.59 eV, but with an ε₂ of 5.7 that is too damped to count as a plasmon. The lowest zero that is sharp, or has little loss, is the plasmon at 12.78 eV.", "Up to 8 eV, the mean ε₂ of the transitions between bands has a local peak of 10 at 4.0 eV. For light polarised along a, the ε₂ of the transitions between bands is already over 1 at 0.3 eV, the lowest energy that is looked at, so no onset is given. A clear window, in which it stays under 1 just above the plasmon, is looked for only where the plasmon lies under 5 eV.", "At 633 nm, by axis, ε is 3.7 + 5.0i along a, −11 + 19i along b and −1.7 + 18i along c. Depending on the polarisation, it reflects 24% along a, 66% along b and 54% along c, a contrast of 42 points.", "The absorption of a small sphere of it in water has no strong, clear peak between 0.5 and 5 eV, but rises to 69 μm² per μm³ by 5 eV. The sphere's plasmon needs ε₁ near −3.5 and a small ε₂.", "From 0.3 eV, the lowest energy that is looked at, to 3.30 eV, ε₁ is negative for one polarisation and positive for another, and that is the widest of several such stretches. But to count as hyperbolic it has to be larger in size than ε₂ in both, and no such range is 0.05 eV wide. Within that stretch it comes nearest at 2.28 eV, where ε is 5.4 + 5.8i along a, −8.1 + 11i along b and −1.1 + 13i along c."]}, "run_times": {"this_property": ["r²SCAN+rVV10 single point with independent-particle optics (14 atoms, 162 k-points, 242 bands, k·p interpolation between the k-points): 1.7 min on 16 vCPUs (Intel Xeon)."]}}